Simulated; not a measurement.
{"formula": "CsDyMnBr6", "space_group": "P312", "property": "effective masses", "method": {"name": "r²SCAN+U+rVV10 without spin–orbit coupling or phonons, as the bare bands' conductivity masses, averaged over each edge's carriers at 300 K", "program": "Our DFT code and BoltzTraP2 26.3.1"}, "notes": ["A carrier's mass is the harmonic mean over directions.", "The distance to the next band is the least at one k-point, among the states within 0.1 eV of the edge.", "A density-of-states mass is that of one band with both spins which would hold as many carriers.", "Real 4f levels, which are left out, can lie within the gap, and then take the place of a band edge.", "The moments are held in their order, which a real crystal may have lost at 300 K. Another order, even of nearly the same energy, can halve or double a heavy mass.", "These masses can depend strongly on the U, and with the same U two codes differed by a quarter in one of our tests. Real carriers in such a crystal may hop as small polarons, which are left out.", "Coordinates of k are in the reciprocal axes of the conventional cell.", "The remaining notes are on the crystal's structure and ground state.", "Dy is calculated as trivalent, with its 4f electrons held in the core, so their moment and levels are left out. Its PAW file is pslibrary's, regenerated with an added f projector that was set by agreement with VASP.", "In our tests on five chlorides and bromides, the gap in r²SCAN with a U was up to 1.5 eV too narrow.", "r²SCAN+U+rVV10 can choose the wrong magnetic order, or give one to a crystal that really has none."], "caution": "Some of these results are doubtful; see the notes after them.", "values": {"electron_mass_mₑ": 2.3, "electron_masses_by_direction_mₑ": {"in the ab plane": 1.8, "along c": 6.3}, "electron_density_of_states_mass_mₑ": 1.4, "effective_density_of_conduction_states_at_300_K_per_cm3": 4.1e+19, "conduction_bottom_at": "Γ", "distance_to_the_next_conduction_band_of_its_spin_eV": 0.03, "distance_to_the_conduction_bottom_of_the_other_spin_eV": 0.06, "hole_mass_mₑ": 7.5, "hole_masses_by_direction_mₑ": {"in the ab plane": 6.3, "along c": 12}, "hole_density_of_states_mass_mₑ": 6.5, "effective_density_of_valence_states_at_300_K_per_cm3": 4.1e+20, "valence_top_at": "near k = (0, 0, 0.14)", "distance_to_the_next_valence_band_of_its_spin_eV": 0.0, "distance_to_the_valence_top_of_the_other_spin_eV": 0.62}, "structure": {"cell": {"a": 7.052, "c": 8.054}, "sites": [["Cs", "1a", 0, 0, 0], ["Dy", "1d", "1/3", "2/3", 0.5], ["Mn", "1f", "2/3", "1/3", 0.5], ["Br", "6l", 0.3729, 0.0096, 0.303]], "relaxed_in": "r²SCAN+U+rVV10 (U = 1.7 eV on Mn)", "starting_structure": "a calculated one from the Alexandria database"}, "ground_state": {"method": "r²SCAN+U+rVV10", "program": "our DFT code", "energy_above_hull_meV_per_atom": 45, "magnetic_order_without_4f_moments": "ferromagnetic", "kind_of_order_is_decided_in_this_method": false}, "notes_on_the_results": {"notes": ["The remaining notes are on the crystal's structure and ground state.", "The magnetic order is undecided, since the lowest states are too close to rank with confidence. The spins lie 7.1 Å or more apart and hardly couple, so they would be paramagnetic at all but the lowest temperatures.", "The gap depends on the order: in r²SCAN+U+rVV10 and on the same k-points, another state, with opposed spins and no net moment, has a gap that is 0.14 eV wider."], "on_the_method": {"known_error": "We have no test on magnets or on bands as narrow as its holes', whose masses depend strongly on the functional and the U, and whose real carriers often hop as small polarons."}}, "run_times": {"this_property": ["Our DFT code, r²SCAN+U+rVV10 single point with band energies, 6 runs (9 atoms, 192 k-points, spin-polarised): from 17 s (bands at 1 k-point) to 96 s (bands at 320 k-points) on 16 vCPUs (Intel Xeon), summing to 4.9 min.", "BoltzTraP2, band interpolation and Boltzmann transport (9 atoms, 7 bands, 214 irreducible k-points): 4 s on 4 vCPUs (Intel Xeon).", "Together these used 79 vCPU-minutes."]}}